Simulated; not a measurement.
{"formula": "TaFeB", "space_group": "P-62m", "property": "orbital make-up of the electronic states", "method": {"name": "r²SCAN, with Löwdin's projections of the states", "program": "our DFT code", "known_error": "In our tests on 61 crystals, our DFT code and VASP agreed within 0.05 eV on a centre and 1 point on a share nine times in ten, but another choice of orbitals often changes a share by 10 to 60% of itself, and typically moves a centre by 0.1 eV, or by 0.3 for an early metal's d and 0.7 for a metal's p."}, "notes": ["Our DFT code projects the states on free atoms' orbitals, made orthogonal by Löwdin's method, and our own script averages over energy, so counts and shares are approximate.", "A shell's centre is the mean energy of the middle 80% of its filled states, over all its element's atoms, and its marks are the means around their 10% and 90% points. Its count includes its share of the bonds, so a formally empty shell has one too.", "Energies are from the Fermi level, and states are counted down to −12 eV, or −17 for Ta 5d and B 2p. A shell may have gaps between its marks, so its centre is a mean and needn't be a level. Weight in a distant band can pull a mark far out, and the centre too.", "Densities of states are of both spins, and are converged to about 5%, except beside narrow peaks and in dips. Those at the Fermi level are averaged over about 0.1 eV, so beside a steep edge they take in its tail.", "The rest of the states lies in shells that aren't named, such as most elements' outer s, or in no orbital, as between the atoms. Most metals' empty p shells aren't projected on, so their neighbours' counts and shares take in part of that weight.", "These states are calculated without spin–orbit coupling, which would split Ta 5d.", "The remaining notes are on the crystal's structure and ground state.", "r²SCAN puts the magnetic metals Cr, Fe and Co too low in energy beside many of their compounds, so one that has been made can seem unstable, most of all where that element is among its competing phases.", "r²SCAN can give a metal moments that are too large, or that the real one lacks, and can choose the wrong order."], "caution": "The crystal's structure or ground state is in some doubt; see the notes after the results.", "structure": {"cell": {"a": 6.01, "c": 3.157}, "sites": [["Ta", "3f", 0.4093, 0, 0], ["Fe", "3g", 0.7569, 0, 0.5], ["B", "1a", 0, 0, 0], ["B", "2d", "1/3", "2/3", 0.5]], "relaxed_in": "r²SCAN", "starting_structure": "a calculated one from the Materials Project"}, "values": {"filled_shells": {"Ta 5d": {"electrons_per_atom": 3.9, "centre_eV": -3.38, "lower_mark_eV": -7.2, "upper_mark_eV": -1.0}, "Fe 3d": {"electrons_per_atom": 6.8, "centre_eV": -2.51, "lower_mark_eV": -4.8, "upper_mark_eV": -0.9}, "B 2p": {"electrons_per_atom": 2.7, "centre_eV": -3.92, "lower_mark_eV": -6.4, "upper_mark_eV": -1.6}}, "states_at_the_fermi_level_per_eV_per_atom": 0.39, "mean_states_per_eV_per_atom_in_ranges_from_the_fermi_level": {"−1.5 to 0 eV": 0.64, "−0.3 to 0 eV": 0.32, "0 to 0.3 eV": 0.39, "0 to 1.5 eV": 0.46}, "shares_at_the_fermi_level_percent": {"Fe 3d": 47, "Ta 5d": 37, "B 2p": 11, "the rest": 5}, "states_at_the_fermi_level_per_eV_per_atom_of_its_element": {"Ta 5d": 0.44, "Fe 3d": 0.55, "B 2p": 0.13}}, "ground_state": {"method": "r²SCAN", "program": "our DFT code", "energy_above_hull_meV_per_atom": 32, "magnetic_order": "ferrimagnetic"}, "notes_on_the_results": {"notes": ["Within 1.5 eV of the Fermi level the density of states, per eV and atom and averaged over about 0.1 eV, is highest (1.04) at −1.20 eV. Within 1.5 eV of the Fermi level it is lowest (0.30) at −0.20 eV.", "The remaining notes are on the crystal's structure and ground state.", "Learned potentials relaxed some other structures of this formula and put them higher, and DFT didn't calculate them, so one may still be lower.", "A non-collinear magnetic order, of which none was calculated, is likely to be lower.", "In its magnetic order, a distortion shifts atoms by up to 0.01 Å, which is averaged out in the structure that is given."]}, "run_times": {"this_property": ["Our DFT code, r²SCAN single point with density of states (9 atoms, 539 k-points, 3,549-point k-mesh for the density of states, spin-polarised): 1.9 min on 16 vCPUs (AMD EPYC)."]}}